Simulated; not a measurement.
{"formula": "Li2MnI4", "space_group": "I-42m", "property": "electric field gradients and quadrupole couplings", "method": {"name": "r²SCAN+U+rVV10 (U = 1.7 eV on Mn)", "program": "dft", "known_error": "In our tests on 74 crystals, none a known magnet or with a U, 83 quadrupole couplings lay typically 10% from the measured ones, but small ones can be far off, and in four salts with nearly degenerate d orbitals Fe's Mössbauer splittings were mostly 1.6 to 3 times too large."}, "notes": ["The gradients are for atoms at rest. Vzz is the tensor's principal value of largest size. A coupling is the size of eQVzz/h, for the isotope's tabulated quadrupole moment Q (Stone, IAEA, INDC(NDS)-0833, 2021).", "Spin–orbit coupling is left out, which can move the gradients at and beside I. In our tests it moved some heavy elements' by next to nothing, and Bi's in Bi₂Se₃ by over half.", "The gradients are those of the magnetic state, whose order, uneven filling of the orbitals or slight distortion can give a site a gradient or an asymmetry that the structure's symmetry forbids. Where it makes a site's atoms differ, the largest is given. An NQR line leaves out the hyperfine field of that order, which would split it.", "The remaining notes are on the crystal's structure and ground state.", "In our tests on five chlorides and bromides, the gap in r²SCAN with a U was up to 1.5 eV too narrow.", "With spin–orbit coupling a gap in r²SCAN+U+rVV10 is usually too narrow, so it needn't be nearer the real one than the gap without.", "r²SCAN+U+rVV10 can choose the wrong magnetic order, or give one to a crystal that really has none."], "caution": "Some of these results are doubtful; see the notes after them.", "values": {"sites": {"Li": {"Vzz_1e21_V_per_m2": 0.049, "asymmetry": 0.51, "isotope": "7Li", "quadrupole_coupling_size_MHz": 0.048, "highest_NQR_line_MHz": 0.025}, "Mn": {"Vzz_1e21_V_per_m2": 1.91, "asymmetry": 0.0, "isotope": "55Mn", "quadrupole_coupling_size_MHz": 15.3, "highest_NQR_line_MHz": 4.58}, "I": {"Vzz_1e21_V_per_m2": 17.0, "asymmetry": 0.99, "isotope": "127I", "quadrupole_coupling_size_MHz": 283, "highest_NQR_line_MHz": 74.9}}}, "structure": {"cell": {"a": 6.868, "c": 10.464}, "sites": [["Li", "4c", 0, 0.5, 0], ["Mn", "2a", 0, 0, 0], ["I", "8i", 0.2416, 0.2416, 0.132]], "relaxed_in": "r²SCAN+U+rVV10 (U = 1.7 eV on Mn)", "starting_structure": "a calculated one from the Alexandria database"}, "ground_state": {"method": "r²SCAN+U+rVV10", "program": "dft", "energy_above_hull_meV_per_atom": 53, "magnetic_order": "antiferromagnetic"}, "notes_on_the_results": {"notes": ["By Löwdin's projections, I's p orbital along the axis of Vzz holds 1.79 electrons, and the two across it 1.90 each on average. These counts move charge from anions to cations, so they compare only between sites with like neighbours, and to about 0.03 electron. In our tests an imbalance of under 0.2 electron followed the gradient poorly.", "Where the asymmetry is near 1, Vzz's sign and axis say little.", "The remaining notes are on the crystal's structure and ground state.", "The crystal's relaxation moved far from the starting structure.", "Another structure of this formula, one built by analogy in space group Cmmm, lies 52 meV per atom below the crystal."]}, "run_times": {"this_property": ["r²SCAN+U+rVV10 single point with electric field gradients (14 atoms, 100 k-points, spin-polarised): 49 s on 16 vCPUs (Intel Xeon).", "r²SCAN+U+rVV10 single point (14 atoms, 100 k-points, spin-polarised): 84 s on 16 vCPUs (Intel Xeon).", "Together these used 35 vCPU-minutes."]}}